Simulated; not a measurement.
{"formula": "La4Al6O15", "space_group": "C2/c", "property": "refractive index and optical absorption", "method": {"name": "r²SCAN by independent particles, moved to HSE06's gap, without excitons, local fields, phonons or spin–orbit coupling", "program": "dft", "known_error": "In our tests on 54 crystals with direct gaps over 1.2 eV, it missed the refractive index measured below the gap by 3% on average, while Abbe numbers were about a quarter too high, and absorption near the edge was often only half the measured."}, "notes": ["r²SCAN misplaces the f levels of La, so the transitions from or to them are unreliable.", "The onsets share the error of HSE06's gap. In our tests on 19 crystals other than halides to which it gave over 6 eV, HSE06 missed the measured gap, mostly an edge of absorption, by 0.65 eV on average, and was usually too narrow.", "The remaining notes are on the crystal's structure and ground state.", "The gap in r²SCAN is typically 20 to 30% too narrow, by our tests."], "structure": {"cell": {"a": 12.887, "b": 4.997, "c": 21.026, "beta": 93.5}, "sites": [["La", "8f", 0.1361, 0.2055, 0.3004], ["La", "8f", 0.145, 0.2229, 0.1024], ["Al", "8f", 0.0789, 0.2605, 0.6948], ["Al", "8f", 0.0842, 0.2904, 0.9143], ["Al", "8f", 0.1626, 0.1845, 0.4748], ["O", "4e", 0, 0.8867, 0.25], ["O", "8f", 0.0313, 0.1569, 0.6192], ["O", "8f", 0.0726, 0.3926, 0.1977], ["O", "8f", 0.0792, 0.3591, 0.4206], ["O", "8f", 0.1182, 0.1405, 0.988], ["O", "8f", 0.1791, 0.203, 0.8614], ["O", "8f", 0.1989, 0.1042, 0.7071], ["O", "8f", 0.2065, 0.3126, 0.551]], "relaxed_in": "r²SCAN", "starting_structure": "a calculated one from the Alexandria database"}, "values": {"refractive_index_at_long_wavelengths": 1.8, "electronic_permittivity": 3.23, "refractive_index_at_589_nm": 1.82, "refractive_index_at_589_nm_by_polarisation": {"along b": 1.81, "at 27° from a": 1.82, "at 31° from c": 1.83}, "birefringence_at_long_wavelengths": 0.016, "birefringence_at_589_nm": 0.016, "abbe_number": 49, "onset_of_direct_absorption_at_1_per_μm_eV": 6.37, "onset_above_band_gap_eV": 0.23, "onset_of_direct_absorption_at_10_per_μm_eV": 6.68, "direct_absorption_at_589_nm_per_μm": 0, "efficiency_of_an_ideal_solar_cell_0.5_μm_thick_by_direct_absorption_percent": 0.0}, "ground_state": {"method": "r²SCAN", "program": "dft", "energy_above_hull_meV_per_atom": 113, "magnetic_order": "none"}, "notes_on_the_results": {"notes": ["Every transition is moved up by 1.03 eV, which makes the least direct gap 6.15 eV, as in HSE06. That is also its band gap, to within 0.02 eV.", "The transition across r²SCAN's least direct gap, at Γ, is weak: its Kane energy 2|p|²/m is 0.51 eV, as a mean over polarisations. The first transition at that point whose mean Kane energy is 1 eV or more lies 0.24 eV higher.", "Some polarisation reaches 1 per μm at 6.20 eV, and at 6.50 eV all of them do, a spread of 0.29 eV. The first polarisation lies at 7° from c and the last at 18° from a, 83° apart.", "Up to 13 eV, the mean ε₂, smoothed, has a peak of 4.2 at 9.0 eV."]}, "run_times": {"this_property": ["HSE06 single point with band energies (50 atoms, 12 k-points, bands at 4 k-points): 66 s on 32 vCPUs (Intel Xeon).", "r²SCAN single point with independent-particle optics, 2 runs (50 atoms, 36 k-points): 36 s (1 k-point for the optics, 188 empty bands) and 21 min (242 empty bands) on 16 vCPUs (AMD EPYC).", "Together these used 6.4 vCPU-hours."]}}